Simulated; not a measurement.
{"formula": "Zr", "space_group": "Im-3m", "property": "surface energy and work function", "of": {"face": "(1 0 0)", "termination": "Zr, with Zr at 1.79 Å beneath it as cut"}, "method": {"name": "r²SCAN on a slab", "program": "dft", "known_error": "In our r²SCAN tests, work functions were 0.2 eV too low on average and up to 0.7 (37 faces of 16 crystals), and five elements' mean surface energies within 21% of measurement; compounds' are untested."}, "notes": ["The surface stress is rough: in our test on one face of a metal, it went from 0.8 to 1.9 N/m with the mesh and the thickness.", "The cut breaks 46.8 Zr–Zr (3.10 to 3.58 Å) bonds per nm², for the two new faces together.", "The slab is bare and stoichiometric. A learned potential (PET-OMat) chose its cut and starting positions, from which r²SCAN relaxed it. A reconstruction may have been missed, and no other thickness was tried.", "The remaining notes are on the crystal's structure and ground state.", "A real form can lie above another if it is made at high pressure or temperature. DFT can also misrank two forms, as r²SCAN puts rutile above anatase, and hcp Co above bcc."], "values": {"surface_energy_J_per_m2": 1.5, "work_function_eV": 3.16, "tensile_surface_stress_averaged_over_directions_N_per_m": 2.2, "outer_atoms_move_out_from_slab_middle_A": {"Zr": -0.11}}, "measured": ["Measured on Zr (α (hcp), P63/mmc): mean surface energy 1.9 J/m².", "Measured on Zr (β (bcc), Im-3m): work function 4 eV (polycrystal)."], "structure": {"cell": {"a": 3.579}, "sites": [["Zr", "2a", 0, 0, 0]], "relaxed_in": "r²SCAN", "starting_structure": "a calculated one from the Materials Project", "slab": {"atoms": 9, "thickness_A": 16.1, "surface_cell": {"a": 3.58, "b": 3.58, "gamma": 90.0}}}, "ground_state": {"method": "r²SCAN", "program": "dft", "energy_above_hull_meV_per_atom": 131, "magnetic_order": "none"}, "notes_on_the_results": {"notes": ["The remaining notes are on the crystal's structure and ground state.", "Another structure of this formula, a measured one (COD 9008523) in space group P6_3/mmc, lies 119 meV per atom below the crystal."]}, "run_times": {"this_property": ["The learned potential PET-OMat, first guess at the structure, which DFT may not use (1 atom): 9 s on 4 vCPUs (AMD EPYC).", "The learned potential PET-OMat, screening and relaxations of candidate slabs, 3 runs (at most 112 atoms): from 20 s (1 face) to 57 s (7 faces) on 16 vCPUs (AMD EPYC), summing to 1.8 min.", "r²SCAN relaxation in a fixed cell, 3 runs (cell with vacuum): from 13 s (9 atoms, 121 k-points, 4 steps) to 86 s (28 atoms, 44 k-points, 6 steps) on 16 vCPUs (AMD EPYC), summing to 2.1 min.", "r²SCAN relaxation in a fixed cell (6 atoms, 144 k-points, cell with vacuum, 5 steps): 28 s on 4 vCPUs (AMD EPYC).", "r²SCAN single point, 5 runs: from 17 s (1 atom, 9,472 k-points) to 54 s (1 atom, 14,848 k-points) on 4 vCPUs (AMD EPYC), summing to 2.4 min.", "r²SCAN single point, 3 runs: from 23 s (2 atoms, 4,640 k-points) to 50 s (28 atoms, 80 k-points, cell with vacuum) on 16 vCPUs (AMD EPYC), summing to 1.9 min.", "Together these used 1.7 vCPU-hours.", "These runs were for 4 cuts of its faces together."]}}